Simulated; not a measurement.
{"series": "Ge on Be's site in BeO, at each charge, as a scatterer of heat", "what_changes": "the charge", "about": "These values are gathered from the members' own records, and the series may have further members that aren't given here. A pair of members is compared in the methods that have both. The methods disagree on it if two put it in opposite orders, each by more than any stated margin, and it's otherwise too close to tell if one is within that margin. Signs are counted likewise. A percentage is null where the mean size is within the margin. Agreement between methods doesn't show that they're right.", "quantities": [{"quantity": "the thermal resistivity that 1e20 defects per cm³ add at 300 K, in m K/kW", "methods_and_checks": ["Each value is from VASP's force constants in that method, our T-matrix for one defect, and phono3py's Boltzmann equation, with our own sum over the three lowest branches. HSE06 and PBEsol take part of their force constants from r²SCAN, so the three aren't independent. Scattering by free carriers is left out, and for dopants that give them the measured added resistivity is typically four times r²SCAN's. For other impurities r²SCAN's is typically off by a factor of 1.6, either way. Both missed our pass mark of 1.5. Defects nearly always lower the conductivity, so the tally of signs says little here."], "members": [{"member": "a charge of +2", "r²SCAN": 4.13, "HSE06": 3.88, "PBEsol": 3.78}, {"member": "a charge of 0", "r²SCAN": 5.65, "HSE06": 5.4}], "agreement": {"all methods": {"on_each_member's_sign": {"agree": 2, "disagree": 0}, "on_each_pair's_order": {"agree": 1, "disagree": 0}}, "HSE06 against r²SCAN": {"on_each_member's_sign": {"agree": 2, "disagree": 0}, "on_each_pair's_order": {"agree": 1, "disagree": 0}, "mean_difference": -0.25, "mean_absolute_difference_as_percent_of_the_mean_size": 5.1, "mean_absolute_difference_in_changes_between_members_as_percent_of_their_mean_size": 0.0}}}, {"quantity": "the fall in the conductivity, as a mean over directions, at 300 K with 1e20 defects per cm³, in per cent", "methods_and_checks": ["Each value is from VASP's force constants in that method, our T-matrix for one defect, and phono3py's Boltzmann equation, with our own sum over the three lowest branches. HSE06 and PBEsol take part of their force constants from r²SCAN, so the three aren't independent. Scattering by free carriers is left out, and for dopants that give them the measured added resistivity is typically four times r²SCAN's. For other impurities r²SCAN's is typically off by a factor of 1.6, either way. Both missed our pass mark of 1.5. Defects nearly always lower the conductivity, so the tally of signs says little here."], "members": [{"member": "a charge of +2", "r²SCAN": 59.0, "HSE06": 59.4, "PBEsol": 58.1}, {"member": "a charge of 0", "r²SCAN": 66.3, "HSE06": 67.1}], "agreement": {"margin": 1.0, "all methods": {"on_each_member's_sign": {"agree": 2, "disagree": 0}, "on_each_pair's_order": {"agree": 1, "disagree": 0}}, "HSE06 against r²SCAN": {"on_each_member's_sign": {"agree": 2, "disagree": 0}, "on_each_pair's_order": {"agree": 1, "disagree": 0}, "mean_difference": 0.6, "mean_absolute_difference_as_percent_of_the_mean_size": 1.0, "mean_absolute_difference_in_changes_between_members_as_percent_of_their_mean_size": 5.5}}}, {"quantity": "the guest's mean stiffness against being moved alone, as a change in per cent from that of the atom that it replaces", "methods_and_checks": ["Each value is from VASP's force constants in that method, our T-matrix for one defect, and phono3py's Boltzmann equation, with our own sum over the three lowest branches. HSE06 and PBEsol take part of their force constants from r²SCAN, so the three aren't independent. Scattering by free carriers is left out, and for dopants that give them the measured added resistivity is typically four times r²SCAN's. For other impurities r²SCAN's is typically off by a factor of 1.6, either way. Both missed our pass mark of 1.5."], "members": [{"member": "a charge of +2", "r²SCAN": 161.0, "HSE06": 151.0, "PBEsol": 139.0}, {"member": "a charge of 0", "r²SCAN": 3.0, "HSE06": -1.0}], "agreement": {"margin": 2.0, "all methods": {"on_each_member's_sign": {"agree": 1, "disagree": 0, "too_close_to_tell": 1}, "on_each_pair's_order": {"agree": 1, "disagree": 0}}, "HSE06 against r²SCAN": {"on_each_member's_sign": {"agree": 1, "disagree": 0, "too_close_to_tell": 1}, "on_each_pair's_order": {"agree": 1, "disagree": 0}, "mean_difference": -7.0, "mean_absolute_difference_as_percent_of_the_mean_size": 8.5, "mean_absolute_difference_in_changes_between_members_as_percent_of_their_mean_size": 3.8}}}]}